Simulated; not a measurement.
{"fragment": "CH3NHCCH2", "formula": "C3H6N", "face": "CoSi(100)", "about": "Part of a network of reactions for the thermal atomic layer deposition of CoSi on itself. The slab was cut from the crystal at rev-vdW-DF2's lattice (a = 4.419 Å), and is 7.5 Å thick, with its lowest 50% of atoms held and Co and Si outermost. In rev-vdW-DF2 it had the lowest surface energy, by only 1 to 3%, of 29 endings of 6 low-index faces that aren't polar, each in its smallest cell, at chemical potentials midway between those of the film's equilibria with its two neighbouring solids. In rev-vdW-DF2's tests of this slab with Cl, CO and an adatom, a finer k-mesh than the energies' moved an energy of adsorption by up to 0.008 eV (0.5%), a wider cell (where the site was the same) by 0.005 eV (0.3%), and more held layers by 0.01 eV (0.7%), where the percentages are of those energies' mean size. The clean slab has no moment in rev-vdW-DF2, but r²SCAN+rVV10 has a magnetic state that is 20 meV an atom lower, which isn't used.", "method": "Plane-wave PAW DFT. rev-vdW-DF2 made the structures and vibrations, from starts that learned potentials proposed, and r²SCAN+rVV10, optB88-vdW and RPBE are single points on those structures. optB88-vdW is close kin to rev-vdW-DF2, so their agreement shows little, and RPBE has no dispersion, so it binds large fragments too weakly. A star marks what is adsorbed. Each fragment is alone in its cell on a clean face, where a film that grows is crowded and rough. Energies are electronic, with no zero-point energy unless they say so. The slab is Co48Si48, with its lowest 48 atoms held, in a cell of 1.17 nm² by 25 Å, with a dipole correction. Its k-mesh is 2×2 shifted for structures and 3×3 for energies, which are extrapolated from a Gaussian smearing of 0.2 eV. Each energy had a search for lower electronic states. rev-vdW-DF2's also tested for a magnet, and the other methods have spin only where it found one. Free molecules and solids were relaxed in rev-vdW-DF2 too, in cells and meshes of their own, and each method has one cutoff for them and the slab. Atoms count as bonded within 1.22 times the sum of their covalent radii plus 0.1 Å, and hollows of different stacking aren't told apart. Wavenumbers are with the slab held still, so by the reduced mass the stretch of a bond to one of its atoms is too low, by up to about half where that atom is much the lighter.", "search": "The learned potential PET-MAD relaxed 112 starts, which were made by docking it at random sites. It then tried 64 changes to the lowest. Another learned potential relaxed 144 more starts. DFT relaxed 5 of the proposed structures.", "known_errors": ["Against 9 binding energies of H, O and small molecules on Ru, Rh and Ir, derived from measurements, the mean absolute error was 0.33 eV (29% of the mean size) in rev-vdW-DF2, 0.49 (43%) in r²SCAN+rVV10, 0.33 (29%) in optB88-vdW and 0.29 (25%) in RPBE. In rev-vdW-DF2, all of them were too strong. RPBE's error is mostly that of NH₃ and two alkanes, which it binds too weakly or not at all. In rev-vdW-DF2, 7 differences between them of over 0.2 eV (0.61 on average) were 25% off, and 100% had the right sign. So rev-vdW-DF2 missed our pass mark (0.2 eV and 25%, with differences under 50% off and 85% right in sign). Trends between faces are barely tested. No measured case had a halogen, a precursor or a large ligand, or was on Mo or a compound.", "A random 75 early fragments were searched again, about three times as hard and from another seed. In rev-vdW-DF2 that found a state over 0.1 eV lower (3% of a mean formation energy) in 6 of them, by at most 0.8 eV. The larger ones among them had had about 50 to 65 starts on PET-MAD, where later ones have 112."], "formation_energy_eV": {"reaction": "3 CH4(g) + NH3(g) → CH3NHCCH2* + 4.5 H2(g)", "rev-vdW-DF2": 2.5, "r²SCAN+rVV10": 2.82, "optB88-vdW": 2.46, "RPBE": 3.83, "range": "1.37 eV, 47% of their mean size (0.36 eV without RPBE)", "signs": "agree"}, "in_rev-vdW-DF2": {"bonded": "C to 1 Co; C to 1 Co and 1 Si", "bonds_to_the_slab_Å": {"C1–Co(s)": [2.08], "C4–Si(s)": [1.91], "C4–Co(s)": [2.31]}, "own_bonds_Å": {"C1–C4": 1.42, "C4–N5": 1.36, "N5–C7": 1.45}, "bader_charge_e": -0.61, "bader_charges_e": {"C1": -0.15, "C4": -0.19, "N5": -1.1, "C7": 0.35}, "work_function_eV": {"clean": 4.79, "with_it": 4.35}, "d_band_centre_of_the_bonded_atoms_when_clean_eV": -1.05, "largest_move_of_a_slab_atom_Å": 0.15, "wavenumbers_cm-1": "69 83 161 189 220 244 309 373 483 591 649 719 881 911 1049 1091 1112 1185 1345 1410 1426 1446 1452 1482 2874 2979 3011 3037 3085 3351", "poses_and_their_eV_above_it_on_the_structures_mesh": [["C to 1 Co; C to 1 Co and 1 Si", 0.0], ["C to 1 Co; C to 1 Co and 1 Si", 0.04], ["C to 1 Si; C to 1 Co", 0.04], ["C to 1 Si; C to 1 Co", 0.07], ["C to 1 Si; C to 1 Co", 0.25]], "structure_Å": "C1 0.00 0.00 2.01; H2 0.29 1.05 1.91; H3 0.53 -0.54 2.79; C4 -1.35 -0.33 1.73; N5 -2.02 -1.32 2.38; H6 -2.88 -1.64 1.92; C7 -1.36 -2.30 3.22; H8 -0.89 -1.81 4.09; H9 -0.57 -2.85 2.67; H10 -2.10 -3.02 3.58; Co(s) 0.19 -0.69 0.05; Si(s) -2.04 0.45 0.13"}, "run_times": ["a search for a fragment's poses with the learned potential PET-MAD (106 atoms): 473 s on 16 vCPUs (AMD EPYC).", "relaxations with a learned potential, and not DFT (106 atoms): 27 s on one shared H100.", "rev-vdW-DF2 relaxation of a slab, 6 runs (96 to 106 atoms): 26 to 2,888 s each on 16 vCPUs (AMD EPYC, Intel Xeon).", "rev-vdW-DF2 single point on a slab, with a search for lower electronic states, 3 runs (96 to 106 atoms): 18 to 407 s each on 16 vCPUs (AMD EPYC).", "r²SCAN+rVV10 single point on a slab, with a search for lower electronic states, 2 runs (96 to 106 atoms): 173 to 639 s each on 16 vCPUs (AMD EPYC, Intel Xeon).", "optB88-vdW single point on a slab, with a search for lower electronic states, 2 runs (96 to 106 atoms): 42 to 66 s each on 16 vCPUs (AMD EPYC).", "RPBE single point on a slab, with a search for lower electronic states, 2 runs (96 to 106 atoms): 36 to 69 s each on 16 vCPUs (AMD EPYC).", "rev-vdW-DF2 force constants of an adsorbate by finite differences in the DFT code, 2 runs (106 atoms): 436 to 1,911 s each on 16 vCPUs (AMD EPYC, Intel Xeon)."]}